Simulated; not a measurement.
{"formula": "Hf2BCl2", "space_group": "R-3m", "property": "orbital make-up of the electronic states", "method": {"name": "r²SCAN+rVV10, with Löwdin's projections of the states", "program": "our DFT code", "known_error": "In our tests on 61 crystals, our DFT code and VASP agreed within 0.05 eV on a centre and 1 point on a share nine times in ten, but another choice of orbitals often changes a share by 10 to 60% of itself, and typically moves a centre by 0.1 eV, or by 0.3 for an early metal's d and 0.7 for a metal's p."}, "notes": ["Our DFT code projects the states on free atoms' orbitals, made orthogonal by Löwdin's method, and our own script averages over energy, so counts and shares are approximate.", "A shell's centre is the mean energy of the middle 80% of its filled states, over all its element's atoms, and its marks are the means around their 10% and 90% points. Its count includes its share of the bonds, so a formally empty shell has one too.", "Energies are from the Fermi level, and states are counted down to −17 eV. A shell may have gaps between its marks, so its centre is a mean and needn't be a level. Weight in a distant band can pull a mark far out, and the centre too.", "Densities of states are of both spins, and are converged to about 5%, except beside narrow peaks and in dips. Those at the Fermi level are averaged over about 0.1 eV, so beside a steep edge they take in its tail.", "The rest of the states lies in shells that aren't named, such as most elements' outer s, or in no orbital, as between the atoms. Most metals' empty p shells aren't projected on, so their neighbours' counts and shares take in part of that weight.", "These states are calculated without spin–orbit coupling, which would split Hf 5d."], "structure": {"cell": {"a": 3.456, "c": 26.927}, "sites": [["Hf", "6c", 0, 0, 0.3795], ["B", "3a", 0, 0, 0], ["Cl", "6c", 0, 0, 0.2228]], "relaxed_in": "r²SCAN+rVV10", "starting_structure": "a calculated one from the Alexandria database"}, "values": {"filled_shells": {"Hf 5d": {"electrons_per_atom": 2.7, "centre_eV": -3.37, "lower_mark_eV": -7.1, "upper_mark_eV": -0.8}, "B 2p": {"electrons_per_atom": 2.7, "centre_eV": -2.4, "lower_mark_eV": -4.5, "upper_mark_eV": -1.3}, "Cl 3p": {"electrons_per_atom": 5.3, "centre_eV": -5.8, "lower_mark_eV": -7.1, "upper_mark_eV": -4.4}}, "states_at_the_fermi_level_per_eV_per_atom": 0.2, "mean_states_per_eV_per_atom_in_ranges_from_the_fermi_level": {"−1.5 to 0 eV": 0.2, "−0.3 to 0 eV": 0.19, "0 to 0.3 eV": 0.24, "0 to 1.5 eV": 0.25}, "shares_at_the_fermi_level_percent": {"Hf 5d": 78, "B 2p": 10, "Cl 3p": 9, "the rest": 3}, "states_at_the_fermi_level_per_eV_per_atom_of_its_element": {"Hf 5d": 0.4, "B 2p": 0.11, "Cl 3p": 0.045}}, "ground_state": {"method": "r²SCAN+rVV10", "program": "our DFT code", "energy_above_hull_meV_per_atom": 0, "magnetic_order": "none"}, "notes_on_the_results": {"notes": ["Within 1.5 eV of the Fermi level the density of states, per eV and atom and averaged over about 0.1 eV, is highest (0.46) at −1.45 eV. Within 1.5 eV of the Fermi level it is lowest (0.13) at −1.00 eV."]}, "run_times": {"this_property": ["Our DFT code, r²SCAN+rVV10 single point with density of states (5 atoms, 12×12×12 k-mesh, 22×22×22 k-mesh for the density of states): 42 s on 16 vCPUs (Intel Xeon)."]}}